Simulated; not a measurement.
{"formula": "Sr2HfO4", "space_group": "I4/mmm", "property": "point defect", "of": {"defect": "La on Sr's site"}, "method": {"name": "HSE06 supercell at one k-point, with the atoms held where r²SCAN left them after a search in PBEsol, and corrected for its size", "program": "VASP 6.6.1, with our DFT code for the band gap and the permittivities, and pydefect 0.10.1 for the correction"}, "notes": ["Charges from +1 to −1 were calculated, in a supercell of 63 atoms whose images lie 10.8 Å apart. There, at one mean-value k-point, away from Γ, VASP relaxed eleven defect structures with PBEsol, and then, with r²SCAN, the best at each charge that the defect held. A relaxation stops, often at its first step in the second functional, once it is predicted to gain under 4 meV more in the first or 8 meV in the second, and that gain is counted. One that runs out of steps may have up to 50 meV left. The size correction (after Kumagai and Oba) uses a static permittivity of 16 to 92 by axis.", "Only the nearest neighbours are listed, so longer bonds may be left out.", "The remaining notes are on the crystal's structure and ground state.", "The gap in r²SCAN is typically 20 to 30% too narrow, by our tests."], "caution": "Some of these results are doubtful; see the notes after them.", "values": {"host_band_gap_eV": 5.27, "stable_charges": null, "transition_levels": [{"charges": "+1/0", "above_valence_band_eV": null, "below_conduction_band_eV": null}]}, "structure": {"cell": {"a": 4.09, "c": 12.745}, "sites": [["Sr", "4e", 0, 0, 0.3526], ["Hf", "2a", 0, 0, 0], ["O", "4c", 0, 0.5, 0], ["O", "4e", 0, 0, 0.1643]], "relaxed_in": "r²SCAN", "starting_structure": "a calculated one from the Materials Project"}, "ground_state": {"method": "r²SCAN", "program": "our DFT code", "energy_above_hull_meV_per_atom": 25, "magnetic_order": "none"}, "notes_on_the_results": {"notes": ["The perfect crystal gains by a distortion that a defect or a carrier set off in another calculation, so it is probably unstable at 0 K, and these numbers are for the undistorted form.", "VASP then ran HSE06 on three of the defect's structures and on the perfect cell, with the atoms held. Those are the states that were stable in r²SCAN or might become so, with any other spin that lay lowest in PBEsol but that neither of the two could hold, and the hybrid hasn't tested any other charge. The valence-band top is the perfect cell's highest level, moved by r²SCAN's step from its k-point to the true top, and the gap of 5.3 eV is HSE06's by our DFT code. These values leave out spin–orbit coupling, which hardly changes the ground state's gap.", "The study in r²SCAN has these doubts. At a charge of 0 the electron settles on La, whose empty 4f levels r²SCAN puts too low, so that charge's energy and levels aren't settled. The hybrid ran only on its structures, so a level beside a charge of 0 isn't settled here either.", "As the Fermi level rises through the gap, the defect's charge seems to go from +1 to 0. (+1/0) isn't settled: at a charge of 0, the study in r²SCAN, with self-interaction taken out, traps its electron, and the hybrid binds it less than that study does, and by under 0.6 eV if at all, on a structure from that study. It isn't known whether the defect can turn negative.", "Counting from the valence-band top, the study from r²SCAN's energies, in the same gap, has (+1/0) at 4.88 eV. That study's energy at a charge of 0 isn't plain r²SCAN's, whose self-interaction tends to spread a carrier. The trapped electron's energy is taken from its orbital, as calculated in the same structure without that carrier. Not all of that study's levels are settled.", "At a charge of +1, it has 9 O at 2.29 to 2.91 Å, where Sr had 9 O at 2.40 to 2.90 Å.", "With self-interaction taken out, the study in r²SCAN traps an electron 0.38 eV from the conduction-band bottom, at a charge of 0. Methods can differ by half an eV or more on such a carrier, even on one structure.", "Where La has a partly filled d or f shell, its levels are less sure, since its structures and spins come from semilocal functionals, and a hybrid too can misplace such a shell. At a charge of −1 the extra electrons spread widely from each of the search's usual starting structures that settled in PBEsol, whose conduction band lies too low. So four distorted starting structures were relaxed again at a k-point where that band lies 0.14 eV higher. The lowest structure that kept those electrons localised gave no such state back at the usual k-point, with its atoms held. A DX centre isn't ruled out.", "These further numbers aren't settled. A state at a charge of 0 isn't counted, since a carrier is bound less than in r²SCAN with its self-interaction taken out. If it is counted, then by HSE06's own states, at +1 and 0, (+1/0) lies 0.15 eV below the conduction-band bottom.", "No starting structure put a second electron into the first one's distortion, so a state with two may lie lower than any here, which would deepen its level or add one.", "HSE06 often makes so wide a gap too narrow, by a few tenths of an eV or, in the widest, by over 2 eV, so levels may lie further from one edge or both than is given, and one just inside the true gap may be missed.", "The remaining notes are on the crystal's structure and ground state.", "Another structure of this formula, one from the Materials Project in space group P4_2/ncm, lies 13 meV per atom below the crystal."], "on_the_method": {"known_error": "Twenty donors' levels were 0.13 eV from measured ones on average, but the eight deeper than 0.1 eV were 0.3 off and the worst 1.2."}}, "run_times": {"this_property": ["Our DFT code, r²SCAN single point (7 atoms, 100 k-points): 8 s on 4 vCPUs (AMD EPYC).", "Our DFT code, HSE06 single point with band energies (7 atoms, 75 k-points, bands at 3 k-points): 24 s on 16 vCPUs (AMD EPYC).", "Our DFT code, r²SCAN single point with band energies (7 atoms, 243 k-points, bands at 4 k-points): 8 s on 4 vCPUs (AMD EPYC).", "Our DFT code, r²SCAN DFPT Γ-point phonons, permittivity and Born charges with their ground state (7 atoms, 100 k-points, further k-points of its own for the field's response): 38 s on 4 vCPUs (AMD EPYC).", "pydefect, finite-size charge corrections, 20 runs: 2 to 3 s each on 4 vCPUs, summing to 53 s.", "Its runs, timed or not, include those on the perfect crystal, and the semilocal search for the defect's structures."]}}